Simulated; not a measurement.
{"property": "adsorption energy", "adsorbate": "thiophene", "adsorbate_name": "thiophene", "adsorbate_formula": "C4H4S", "surface": "bare W(110)", "series": ["Adsorption of aromatic rings on bare W(110), changing the ring", "Adsorption of thiophene on the close-packed faces of bare metals, changing the metal", "Adsorption of thiophene on the metals, nitrides and oxides that meet in selective deposition, changing the surface"], "definition": "The energy of the slab with one adsorbate, less those of the relaxed clean slab and the free adsorbate, so that a negative one means binding. It has no zero-point, thermal or spin–orbit term.", "method": "Plane-wave PAW DFT, with a dipole correction and Gaussian smearing of 0.2 eV, extrapolated to none. r²SCAN+rVV10 relaxed the slabs at a cutoff of 570 eV with a Γ-centred 3×3 mesh. rev-vdW-DF2 and vdW-DF2 each relaxed the lowest structure and its references again, with no search of its own (so a looser form may be lower in it) and with the slab scaled to its own lattice, at 510 eV (570 for vdW-DF2). The free adsorbate is in a box, at Γ with 0.01 eV of smearing, relaxed from a conformer that the learned potential OrbMol chose. The DFT code's cutoffs are the middle of a smooth edge, and its single points have its search for lower electronic states. The slab's runs have no spin.", "slab": "The slab was cut from the bulk crystal, with 4 atomic layers. The lowest 2 are held at the bulk's places. Its cell has 64 W, and one adsorbate on one side, which is 0.88 per nm².", "search": "The learned potential PET-MAD with D3 and another learned potential proposed poses from 240 starts and 64 further moves. DFT took a few steps in 10 trials, and went on to relax 5. The search was for the whole molecule, and didn't look for its reactions, whose products may lie much lower. Starts were put in contact, so a barrier may lie between the gas and a structure here.", "known_errors": "Against 16 measured energies of NH₃ and small organic molecules on Cu, Ag, Au and Pt, r²SCAN+rVV10 failed our check. It missed them by 0.22 eV on average (31% of their mean), always binding too strongly, and changes between like cases by 0.22 eV (42%). The other methods' errors in the energies were 11% in rev-vdW-DF2, 34% in vdW-DF2 and 55% in RPBE (4 cases). Against the RPA on its own structures, on Cu, Ru, Mo and TiN, r²SCAN+rVV10 bound molecules more strongly by 0.42 eV on average (44%, in 38 cases), and atoms and radicals by 0.45 eV (12%, in 17). rev-vdW-DF2 did so by 21% and 13%. In 70 random cases, two searches that were at least as thorough as this one differed by over 0.05 eV in five (by up to 1.2 eV, or about 50%), and in a sixth only one of them found a minimum with the molecule whole. So a lower structure is missed in a few per cent or more. In 25 cases, 1.3 to 2 times the area moved the energy by 0.02 eV on average (1%), and 0.19 at most. On ten metallic faces two more held layers moved CO's and O's energies by 0.06 eV on average (2%), and by 0.13 at most.", "adsorption_energy_eV": {"r²SCAN+rVV10": -3.07, "rev-vdW-DF2": -2.76, "vdW-DF2": -1.33}, "agreement": "The 3 functionals agree on the sign. They span 1.74 eV, or 57% of r²SCAN+rVV10's value.", "lower_product_from_another_start": {"about": "So in r²SCAN+rVV10 the whole adsorbate is at best metastable. The barrier to this wasn't calculated and may be high, and other products may lie lower.", "binding": "It is split into C4H4 (bonded to the surface's W) and S (bonded to the surface's W). Within the adsorbate 2 S–C bonds opened.", "energy_from_the_same_zero_eV": {"r²SCAN+rVV10": -5.9, "rev-vdW-DF2": -5.34, "vdW-DF2": -3.87}}, "log10_of_the_desorption_rate_per_s": {"about": "Only an estimate, which takes the binding energy for the barrier. Its prefactor of 1e16 per second is assumed, and could be off by two or three powers of ten. Each 0.1 eV of error in the energy is about another, and r²SCAN+rVV10 mostly binds too strongly, so the true rate is probably higher, and may lie outside the range. A reaction may come first.", "150 °C": {"r²SCAN+rVV10": -21, "range_over_the_functionals": [-21, 0]}, "300 °C": {"r²SCAN+rVV10": -11, "range_over_the_functionals": [-11, 4]}}, "in_r²SCAN+rVV10": {"geometry": {"about": "A bond here is a distance within 0.4 Å of the sum of two covalent radii, or 0.3 Å with H.", "binding": "2 of its C are each bonded to 1 W of the surface; its S is bonded to 1 W of the surface; 2 of its C are each bonded to 2 W of the surface.", "bonds_to_the_surface": {"adsorbate C (which had bonds to 1 C, 1 H and 1 S) to surface W": {"ang": [2.16, 2.17], "bond_index_ICOBI": [0.58, 0.58]}, "adsorbate S (which had bonds to 2 C) to surface W": {"ang": [2.47], "bond_index_ICOBI": [0.47]}, "adsorbate C (which had bonds to 2 C and 1 H) to surface W": {"ang": [2.4, 2.4, 2.5, 2.5], "bond_index_ICOBI": [0.33, 0.33, 0.21, 0.21]}}, "height_of_its_lowest_C_over_the_outermost_W_ang": 2.11, "its_most_changed_bonds_free_and_adsorbed_ang": {"C–C": [[1.368, 1.479], [1.368, 1.479], [1.417, 1.467]], "S–C": [[1.709, 1.809], [1.709, 1.808]]}, "largest_move_in_the_slab_but_for_H_ang": {"W": 0.13}, "shortest_distance_to_its_periodic_images_ang": 7.27}, "parts_of_the_energy_eV": {"straining_the_slab": 0.31, "straining_the_adsorbate": 2.34, "joining_the_two_in_those_shapes": -5.72}, "rVV10's_term_within_the_whole_eV": -0.62, "bader_charges_e": {"net_on_the_adsorbate's_atoms": -1.08, "at_its_closest_bonds_before_and_after": {"adsorbate C (which had bonds to 1 C, 1 H and 1 S)": [-0.24, -0.38], "adsorbate S (which had bonds to 2 C)": [0.26, -0.04], "adsorbate C (which had bonds to 2 C and 1 H)": [0.01, -0.27], "surface W": [-0.06, 0.33]}}, "dipole_of_the_free_adsorbate_debye": 0.51, "work_function_clean_and_covered_eV": [4.99, 4.2], "d_band_centre_of_the_clean_site_from_the_fermi_level_eV": {"W": 0.0}, "other_relaxed_structures": [{"binding": "3 of its C are each bonded to 1 W of the surface; its S is bonded to 1 W of the surface; 1 of its C is bonded to 3 W of the surface.", "closest_bonds": ["adsorbate C (which had bonds to 2 C and 1 H) to surface W, 2.14 Å", "adsorbate S (which had bonds to 2 C) to surface W, 2.46 Å"], "energy_from_the_same_zero_eV": -3.06}], "structure": {"about": "In Å, from the slab's nearest atom, with z along the outward normal.", "cell_ang": [[10.951, 0.0, 0.0], [-3.65, 10.325, 0.0], [0.0, 0.0, 28.0]], "adsorbate": ["C -0.41 1.42 2.02", "C 0.44 2.62 2.02", "C 1.89 2.34 2.13", "S 2.10 0.54 2.24", "C 0.34 0.15 2.13", "H -1.37 1.46 2.51", "H 0.07 3.51 2.51", "H 2.46 2.89 2.87", "H 0.01 -0.57 2.87"], "nearest_atoms_of_the_slab": ["W 0.00 0.00 0.00", "W 1.91 2.70 0.00", "W -0.84 2.62 -0.01", "W 2.83 0.03 -0.06", "W -2.72 0.04 -0.13", "W 0.96 5.25 -0.13", "W 4.64 2.65 -0.11", "W 0.96 -2.56 -0.11", "W -3.60 2.63 -0.11", "W -1.77 5.22 -0.11"]}}, "as_the_other_functionals_relaxed_it": {"rev-vdW-DF2": {"lattice_longer_by_percent": 0.3, "bond_from_its_C_to_W_ang": 2.18}, "vdW-DF2": {"lattice_longer_by_percent": 2.7, "binding": "4 of its C are each bonded to 1 W of the surface; its S is bonded to 1 W of the surface.", "bond_from_its_C_to_W_ang": 2.25}}, "orbital_levels_from_the_vacuum_eV": {"about": "An empty level within 1.2 eV of the vacuum is left out.", "r²SCAN+rVV10": {"free_adsorbate": {"highest_filled": -6.04}}}, "runs_below": "They are those on the slab with its adsorbate, and any that ran out of memory. The references' had like inputs, and are left out with their warnings. The first steps were stopped after six on purpose, which the DFT code can call a failure.", "run_times": ["relaxations with a learned potential, and not DFT (73 atoms): 31 s on one shared H100.", "search for poses with the learned potential PET-MAD-S 1.6.0 and D3 (73 atoms): 748 s on 16 vCPUs (AMD EPYC).", "r²SCAN+rVV10 first steps from several poses in the DFT code, 3 runs (73 atoms): 1,039 to 1,978 s each on 8 vCPUs (AMD EPYC).", "r²SCAN+rVV10 relaxation, 5 runs (73 atoms): 552 to 821 s each on 8 vCPUs (AMD EPYC).", "run in the DFT code that needed more memory, 2 runs: 329 to 693 s each on 8 vCPUs (AMD EPYC).", "r²SCAN+rVV10 single point (73 atoms): 438 s on 16 vCPUs (AMD EPYC).", "r²SCAN+rVV10 single point, 2 runs (73 atoms): 502 to 508 s each on 8 vCPUs (AMD EPYC).", "rev-vdW-DF2 relaxation, 2 runs (73 atoms): 480 to 604 s each on 8 vCPUs (AMD EPYC).", "rev-vdW-DF2 single point, 2 runs (73 atoms): 127 to 131 s each on 8 vCPUs (AMD EPYC).", "vdW-DF2 relaxation, 2 runs (73 atoms): 494 to 722 s each on 8 vCPUs (AMD EPYC).", "vdW-DF2 single point, 2 runs (73 atoms): 83 to 90 s each on 16 vCPUs (AMD EPYC)."]}